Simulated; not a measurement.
{"material": "Ni₃Ge on AlAs(001)", "family": "metallic compounds on III–V and II–VI semiconductors", "design": {"semiconductor": "AlAs", "face": "(001)", "contact": "Ni3Ge"}, "name": "Ni₃Ge on AlAs(001)", "semiconductor": "AlAs", "semiconductor_face": "(001)", "contact": "Ni3Ge", "contact_structure": "Cu₃Au type", "contact_space_group": "Pm-3m", "spin": "none, so any magnetic order is left out", "terminating_element": null, "segregated_element": null, "method": "Periodic cells of alternating semiconductor and contact, each with two interfaces and its own orientation of the contact, which takes the strain. The learned potential PET-MAD chose each cell's endings and arrangement. Our DFT code then relaxed all but the semiconductor's middle in r²SCAN (PAW, 480 eV). A barrier joins r²SCAN's Fermi level to the bulk's HSE06 band edges through the electrostatic potential in that middle, with spin–orbit coupling in the valence edge. It and the interface energy are means of the cell's two interfaces. The interface energy is against the bulk semiconductor and the strained contact, whose strain energy is the learned potential's, at the chemical potentials given, which are in the middle of any range that is left free, and against the pure element for any added atoms. That with no reservoir has each cell at the potentials that favour it least, of those that the two crystals allow. A relaxation has settled once its forces are under 0.12 eV/Å and the next step promises under 0.03 eV, or once they are under 0.35 eV/Å and two steps have gained under 0.03 eV.", "check_against_measurements": {"summary": "This method failed its comparison with measurements on such contacts. Against 47 published barriers of cleanly laid contacts on III–V crystals, nearly all pure metals and two on an antimony-covered face, it was 0.30 eV off (root mean square), and 0.19 eV too low on average. The difference between two contacts on one crystal was 0.22 eV off, which is worse than the 0.17 eV of predicting none, though the difference between two semiconductors under one metal did beat that. These compounds, the ordered alloys and interface energies are unchecked. So these values are this method's, and aren't known to be a real contact's.", "properties": {}}, "notes": ["with one cell, the barrier is that of the arrangement found, and another search could give a different one", "arsenic's chemical potential is against its layers as r²SCAN relaxed them, which lie much further apart than in grey arsenic", "every interface is clean and at 0 K; the search lets the outer 3 to 4 Å of each crystal mix, which for a reactive metal can take up most or all of the contact, as that may be only 11 Å thick", "the search is short and can miss the lowest arrangement, and the barriers have no image lowering or band bending", "the k-mesh is shifted to leave out the zone's centre, so states at a band's very edge aren't sampled; a negative barrier means that the Fermi level lies in the band, and its size is rough", "VASP supplied the band edges' small steps from the k-mesh to the true extrema, and the spin–orbit shift"], "electron_barrier_eV": 1.07, "hole_barrier_eV": 0.93, "hse06_band_gap_eV": 1.99, "interface_energy_J_per_m2": 1.19, "interface_energy_with_no_reservoir_J_per_m2": 1.65, "values_are": "means over the cells", "cells_without_a_result": 0, "barrier_standard_error_eV": 0.14, "barrier_standard_error_is": "from the 0.14 eV by which such a contact's cells usually scatter", "chemical_potentials_against_the_elements_eV": {"Al": -0.63, "As": -0.63, "Ni": -0.16, "Ge": -0.49}, "cells": [{"contact_face": "(100)", "contact_strains_percent": [1.6, 1.6], "area_angstrom2": 64.4, "formula": "Al35As32Ge20Ni71", "electron_barrier_eV": 1.07, "hole_barrier_eV": 0.93, "interface_energy_J_per_m2": 1.19, "rough_electron_barriers_at_the_semiconductors_upper_and_lower_faces_from_the_field_in_its_middle_eV": [1.15, 0.98], "k_mesh": [4, 4, 1], "largest_force_eV_per_angstrom": 0.041, "relaxation_settled": true, "thickest_mixed_layer_angstrom": 0.4, "contact_atoms": 91, "contact_atoms_over_3.6_angstrom_from_the_semiconductors": 59, "structure_from_the_learned_potential": {"lattice_angstrom": [[8.028, 0.0, 0.0], [0.0, 8.028, 0.0], [-3.995, -3.962, 38.349]], "species": ["Ni", "Ge", "Ni", "Ni", "Ni", "Ni", "Ge", "Ge", "Ge", "Ge", "Ni", "Ni", "Ni", "Ni", "Ni", "Ni", "Ni", "Ni", "Ni", "Ni", "As", "As", "Al", "Al", "Al", "Al", "Al", "Al", "As", "As", "As", "As", "Al", "Al", "Al", "Al", "As", "As", "As", "As", "Al", "Al", "Al", "Al", "As", "As", "As", "As", "Al", "Al", "Al", "Al", "As", "As", "As", "As", "Al", "Al", "Al", "Al", "As", "As", "As", "As", "Al", "Al", "Al", "Al", "As", "As", "As", "As", "Al", "Al", "Al", "Al", "As", "As", "As", "As", "Al", "Al", "Ni", "Al", "Al", "Al", "As", "As", "Ni", "Ni", "Ni", "Ni", "Ni", "Ni", "Ni", "Ni", "Ni", "Ni", "Ge", "Ge", "Ge", "Ge", "Ni", "Ni", "Ge", "Ni", "Ni", "Ni", "Ni", "Ni", "Ni", "Ni", "Ni", "Ni", "Ni", "Ni", "Ni", "Ni", "Ni", "Ni", "Ni", "Ni", "Ni", "Ge", "Ge", "Ge", "Ge", "Ge", "Ni", "Ni", "Ni", "Ni", "Ni", "Ni", "Ni", "Ni", "Ni", "Ni", "Ni", "Ni", "Ni", "Ni", "Ni", "Ge", "Ge", "Ge", "Ge", "Ge", "Ni", "Ni", "Ni", "Ni", "Ni", "Ni", "Ni", "Ni", "Ni", "Ni"], "cartesian_positions_angstrom": [[3.987, 5.921, -14.057], [8.002, 1.946, -14.055], [2.438, 1.202, -14.014], [5.514, 2.767, -14.009], [7.219, 7.532, -13.998], [0.774, 4.436, -13.999], [6.412, 5.177, -14.008], [3.188, 3.557, -13.991], [1.552, 6.778, -13.977], [4.798, 0.385, -13.959], [3.183, 7.581, -12.387], [7.181, 3.573, -12.353], [5.618, 6.741, -12.34], [1.577, 2.775, -12.313], [0.768, 0.38, -12.287], [6.398, 1.206, -12.28], [2.367, 5.183, -12.255], [4.789, 4.341, -12.238], [4.041, 1.964, -12.01], [0.04, 5.946, -11.997], [4.014, 6.134, -10.805], [0.017, 2.17, -10.718], [7.099, 7.63, -10.698], [2.412, 0.965, -10.656], [3.06, 3.589, -10.624], [6.443, 5.001, -10.589], [5.51, 1.993, -10.083], [1.49, 5.991, -10.054], [6.002, 8.058, -8.54], [1.951, 7.947, -8.517], [1.974, 4.06, -8.495], [5.951, 3.918, -8.489], [3.981, 7.963, -7.143], [7.977, 3.948, -7.112], [7.976, 0.068, -7.105], [3.957, 4.082, -7.075], [4.019, 6.04, -5.64], [4.009, 1.996, -5.731], [8.022, 6.018, -5.73], [8.032, 2.01, -5.639], [6.021, 2.007, -4.257], [6.021, 6.021, -4.257], [2.007, 2.007, -4.257], [2.007, 6.021, -4.257], [6.021, 4.014, -2.838], [6.021, 0.0, -2.838], [2.007, 4.014, -2.838], [2.007, 0.0, -2.838], [0.0, 0.0, -1.419], [0.0, 4.014, -1.419], [4.014, 0.0, -1.419], [4.014, 4.014, -1.419], [0.0, 2.007, 0.0], [0.0, 6.021, 0.0], [4.014, 2.007, 0.0], [4.014, 6.021, 0.0], [2.007, 6.021, 1.419], [2.007, 2.007, 1.419], [6.021, 6.021, 1.419], [6.021, 2.007, 1.419], [2.007, 0.0, 2.838], [2.007, 4.014, 2.838], [6.021, 0.0, 2.838], [6.021, 4.014, 2.838], [4.014, 4.014, 4.257], [4.014, 0.0, 4.257], [8.028, 4.014, 4.257], [8.028, 0.0, 4.257], [4.009, 6.028, 5.63], [4.035, 2.001, 5.721], [8.012, 6.016, 5.728], [8.029, 2.007, 5.647], [2.06, 6.01, 7.094], [1.967, 1.926, 7.089], [5.937, 5.976, 7.116], [6.093, 1.968, 7.13], [2.021, 3.968, 8.435], [5.84, 3.969, 8.534], [6.154, 7.982, 8.525], [2.116, 7.98, 8.53], [0.142, 7.556, 10.001], [3.813, 3.386, 10.124], [2.42, 1.242, 10.425], [4.724, 0.505, 10.457], [0.944, 4.461, 10.52], [6.354, 5.106, 10.62], [3.81, 6.039, 10.664], [7.98, 2.01, 10.788], [0.013, 6.092, 11.928], [4.015, 2.044, 12.136], [5.56, 6.856, 12.152], [1.675, 2.823, 12.189], [0.802, 0.388, 12.224], [4.761, 4.423, 12.234], [3.165, 7.632, 12.235], [6.379, 1.195, 12.236], [7.256, 3.638, 12.262], [2.394, 5.211, 12.264], [7.213, 7.62, 13.872], [5.604, 2.813, 13.889], [2.414, 1.216, 13.927], [0.79, 4.435, 13.932], [6.459, 5.274, 13.906], [1.538, 6.804, 13.936], [4.014, 6.051, 13.97], [4.792, 0.425, 13.949], [3.194, 3.596, 13.977], [0.023, 2.014, 13.97], [4.01, 2.014, 15.68], [0.793, 0.405, 15.663], [5.617, 6.84, 15.659], [2.4, 5.226, 15.67], [7.21, 3.623, 15.645], [3.186, 7.634, 15.662], [8.014, 6.03, 15.686], [4.825, 4.425, 15.643], [1.594, 2.819, 15.686], [6.418, 1.211, 15.644], [4.811, 0.406, 17.398], [1.598, 6.832, 17.406], [6.408, 5.223, 17.4], [3.214, 3.628, 17.399], [8.01, 2.014, 17.399], [2.399, 1.211, 17.406], [7.217, 7.638, 17.402], [4.01, 6.026, 17.399], [0.79, 4.422, 17.403], [5.616, 2.816, 17.396], [4.006, 2.017, 19.138], [0.792, 0.41, 19.14], [5.61, 6.829, 19.136], [2.4, 5.225, 19.134], [7.215, 3.623, 19.136], [3.204, 7.633, 19.132], [8.017, 6.027, 19.141], [4.807, 4.422, 19.14], [1.598, 2.818, 19.133], [6.409, 1.212, 19.139], [4.8, 0.399, 20.871], [1.614, 6.825, 20.869], [6.404, 5.221, 20.878], [3.201, 3.629, 20.876], [8.018, 2.025, 20.873], [2.399, 1.214, 20.871], [7.214, 7.634, 20.869], [4.005, 6.026, 20.877], [0.793, 4.417, 20.876], [5.616, 2.818, 20.876], [4.003, 2.014, 22.585], [0.797, 0.405, 22.583], [5.607, 6.845, 22.621], [2.394, 5.216, 22.63], [7.216, 3.617, 22.637], [3.194, 7.631, 22.632], [8.018, 6.027, 22.576], [4.82, 4.419, 22.627], [1.591, 2.822, 22.621], [6.409, 1.209, 22.599]]}, "structure_relaxed_in_r2scan": {"lattice_angstrom": [[8.028, 0.0, 0.0], [0.0, 8.028, 0.0], [-3.989, -3.952, 38.369]], "species": ["Ni", "Ge", "Ni", "Ni", "Ni", "Ni", "Ge", "Ge", "Ge", "Ge", "Ni", "Ni", "Ni", "Ni", "Ni", "Ni", "Ni", "Ni", "Ni", "Ni", "As", "As", "Al", "Al", "Al", "Al", "Al", "Al", "As", "As", "As", "As", "Al", "Al", "Al", "Al", "As", "As", "As", "As", "Al", "Al", "Al", "Al", "As", "As", "As", "As", "Al", "Al", "Al", "Al", "As", "As", "As", "As", "Al", "Al", "Al", "Al", "As", "As", "As", "As", "Al", "Al", "Al", "Al", "As", "As", "As", "As", "Al", "Al", "Al", "Al", "As", "As", "As", "As", "Al", "Al", "Ni", "Al", "Al", "Al", "As", "As", "Ni", "Ni", "Ni", "Ni", "Ni", "Ni", "Ni", "Ni", "Ni", "Ni", "Ge", "Ge", "Ge", "Ge", "Ni", "Ni", "Ge", "Ni", "Ni", "Ni", "Ni", "Ni", "Ni", "Ni", "Ni", "Ni", "Ni", "Ni", "Ni", "Ni", "Ni", "Ni", "Ni", "Ni", "Ni", "Ge", "Ge", "Ge", "Ge", "Ge", "Ni", "Ni", "Ni", "Ni", "Ni", "Ni", "Ni", "Ni", "Ni", "Ni", "Ni", "Ni", "Ni", "Ni", "Ni", "Ge", "Ge", "Ge", "Ge", "Ge", "Ni", "Ni", "Ni", "Ni", "Ni", "Ni", "Ni", "Ni", "Ni", "Ni"], "cartesian_positions_angstrom": [[3.982, 5.911, -14.057], [7.998, 1.926, -14.045], [2.432, 1.179, -14.027], [5.508, 2.765, -14.024], [7.226, 7.506, -14.013], [0.765, 4.434, -14.004], [6.408, 5.166, -14.023], [3.192, 3.544, -14.005], [1.544, 6.769, -13.996], [4.793, 0.382, -13.978], [3.186, 7.577, -12.382], [7.156, 3.556, -12.344], [5.62, 6.734, -12.343], [1.583, 2.764, -12.342], [0.776, 0.35, -12.275], [6.385, 1.179, -12.317], [2.36, 5.177, -12.268], [4.78, 4.326, -12.229], [4.041, 1.95, -12.013], [0.041, 5.924, -11.991], [4.01, 6.115, -10.824], [0.043, 2.149, -10.708], [7.095, 7.633, -10.72], [2.412, 0.961, -10.662], [3.037, 3.591, -10.634], [6.43, 5.006, -10.587], [5.537, 2.035, -10.132], [1.487, 6.013, -10.066], [6.02, 8.072, -8.551], [1.97, 7.948, -8.507], [1.965, 4.069, -8.489], [5.944, 3.929, -8.483], [3.999, 7.974, -7.144], [7.973, 3.949, -7.108], [7.984, 0.066, -7.104], [3.951, 4.086, -7.071], [4.022, 6.048, -5.644], [4.009, 1.999, -5.724], [8.019, 6.018, -5.725], [8.033, 2.01, -5.64], [6.021, 2.007, -4.257], [6.021, 6.021, -4.257], [2.007, 2.007, -4.257], [2.007, 6.021, -4.257], [6.021, 4.014, -2.838], [6.021, 0.0, -2.838], [2.007, 4.014, -2.838], [2.007, 0.0, -2.838], [0.0, 0.0, -1.419], [0.0, 4.014, -1.419], [4.014, 0.0, -1.419], [4.014, 4.014, -1.419], [0.0, 2.007, 0.0], [0.0, 6.021, 0.0], [4.014, 2.007, 0.0], [4.014, 6.021, 0.0], [2.007, 6.021, 1.419], [2.007, 2.007, 1.419], [6.021, 6.021, 1.419], [6.021, 2.007, 1.419], [2.007, 0.0, 2.838], [2.007, 4.014, 2.838], [6.021, 0.0, 2.838], [6.021, 4.014, 2.838], [4.014, 4.014, 4.257], [4.014, 0.0, 4.257], [8.028, 4.014, 4.257], [8.028, 0.0, 4.257], [4.014, 6.029, 5.622], [4.032, 2.002, 5.717], [8.018, 6.018, 5.721], [8.022, 2.01, 5.651], [2.072, 6.01, 7.082], [1.964, 1.926, 7.089], [5.94, 5.988, 7.108], [6.083, 1.987, 7.137], [2.008, 3.976, 8.424], [5.808, 3.999, 8.543], [6.164, 7.997, 8.526], [2.102, 7.976, 8.525], [0.141, 7.55, 9.997], [3.747, 3.382, 10.17], [2.46, 1.208, 10.427], [4.75, 0.509, 10.473], [0.932, 4.445, 10.511], [6.353, 5.097, 10.642], [3.816, 6.051, 10.666], [7.995, 2.008, 10.79], [0.027, 6.1, 11.914], [4.04, 2.038, 12.15], [5.575, 6.858, 12.136], [1.679, 2.825, 12.174], [0.815, 0.379, 12.221], [4.769, 4.411, 12.249], [3.172, 7.631, 12.256], [6.392, 1.189, 12.223], [7.252, 3.634, 12.263], [2.387, 5.201, 12.256], [7.222, 7.613, 13.876], [5.609, 2.796, 13.896], [2.419, 1.225, 13.928], [0.785, 4.432, 13.938], [6.452, 5.28, 13.9], [1.545, 6.798, 13.935], [4.016, 6.048, 13.97], [4.808, 0.404, 13.943], [3.188, 3.603, 13.98], [0.04, 2.004, 13.961], [4.016, 2.006, 15.676], [0.794, 0.395, 15.665], [5.621, 6.826, 15.668], [2.404, 5.229, 15.679], [7.21, 3.622, 15.637], [3.193, 7.628, 15.662], [8.016, 6.024, 15.69], [4.828, 4.419, 15.637], [1.604, 2.816, 15.697], [6.417, 1.206, 15.646], [4.818, 0.404, 17.401], [1.593, 6.836, 17.413], [6.416, 5.209, 17.405], [3.22, 3.621, 17.4], [8.008, 2.011, 17.398], [2.401, 1.204, 17.407], [7.218, 7.634, 17.405], [4.014, 6.023, 17.403], [0.794, 4.42, 17.404], [5.616, 2.816, 17.398], [4.008, 2.012, 19.145], [0.791, 0.406, 19.149], [5.617, 6.823, 19.135], [2.401, 5.22, 19.131], [7.222, 3.62, 19.141], [3.208, 7.631, 19.132], [8.02, 6.025, 19.152], [4.809, 4.417, 19.142], [1.603, 2.81, 19.13], [6.413, 1.211, 19.143], [4.807, 0.389, 20.874], [1.627, 6.822, 20.875], [6.398, 5.216, 20.884], [3.196, 3.63, 20.88], [8.022, 2.026, 20.877], [2.4, 1.207, 20.876], [7.21, 7.632, 20.875], [4.006, 6.025, 20.876], [0.799, 4.414, 20.879], [5.623, 2.818, 20.878], [4.01, 2.008, 22.575], [0.801, 0.4, 22.585], [5.606, 6.84, 22.641], [2.4, 5.219, 22.65], [7.223, 3.618, 22.64], [3.206, 7.625, 22.647], [8.021, 6.022, 22.572], [4.815, 4.418, 22.633], [1.598, 2.82, 22.627], [6.411, 1.206, 22.605]]}}], "notes_on_the_results": {"notes": ["the search could add or remove atoms at the chemical potentials given, as if from a reservoir, and the interface energy includes what that gained; had the two crystals been their only source, with pure elements left over, the same cells would give 1.65 J/m², or less if those elements reacted in turn"]}, "run_times": ["structure search with the learned potential PET-MAD (158 atoms): 770 s on 16 vCPUs (AMD EPYC).", "r²SCAN relaxation in our DFT code (158 atoms): 190 s on 16 vCPUs (Intel Xeon).", "r²SCAN single point in our DFT code (158 atoms): 1,344 s on 16 vCPUs (AMD EPYC)."]}